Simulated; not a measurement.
{"formula": "CaSnF6", "space_group": "Fm-3m", "property": "point defect", "of": {"defect": "Al on Sn's site"}, "method": {"name": "r²SCAN supercell at one k-point, searched from several starting structures in PBEsol, corrected for its size, and set against HSE06's band edges", "program": "VASP 6.6.1, with our DFT code for the band edges and the permittivity, and pydefect 0.10.1 for the correction", "known_error": "Twenty-four acceptors' levels were 0.26 eV from measured ones on average, and mostly too deep; formation energies were 0.5 eV off for Schottky and Frenkel pairs, nearly all in halides, and a like calculation of neutral oxygen vacancies was 0.8 eV off."}, "notes": ["Charges from +1 to −1 were calculated, in a supercell of 48 atoms whose images lie 10.3 Å apart. There, at one mean-value k-point, away from Γ, VASP relaxed twelve defect structures with PBEsol, and then, with r²SCAN, the best at each charge that the defect held. A relaxation stops, often at its first step in the second functional, once it is predicted to gain under 4 meV more in the first or 8 meV in the second, and that gain is counted. One that runs out of steps may have up to 50 meV left. The size correction (after Kumagai and Oba) uses a static permittivity of 4.4.", "Only the nearest neighbours are listed, so longer bonds may be left out.", "The remaining notes are on the crystal's structure and ground state.", "The gap of a halide in r²SCAN is typically 25 to 35% too narrow, by our tests."], "caution": "Some of these results are doubtful; see the notes after them.", "values": {"stable_charges": null, "transition_levels": null, "formation_energy_with_fermi_level_at_valence_band_top_eV": null, "formation_energy_with_fermi_level_in_mid_gap_eV": null}, "structure": {"cell": {"a": 8.427}, "sites": [["Ca", "4a", 0, 0, 0], ["Sn", "4b", 0.5, 0.5, 0.5], ["F", "24e", 0.2664, 0, 0]], "relaxed_in": "r²SCAN", "starting_structure": "a calculated one from the Materials Project"}, "ground_state": {"method": "r²SCAN", "program": "our DFT code", "energy_above_hull_meV_per_atom": 0, "magnetic_order": "none"}, "notes_on_the_results": {"notes": ["The band edges are HSE06's, by our DFT code, 8.1 eV apart. Aligned by the mean electrostatic potential, HSE06's valence-band top lies 1.12 eV below r²SCAN's, and its conduction-band bottom 0.28 eV above r²SCAN's, whose gap is 6.69 eV with the supercell's settings. These values leave out spin–orbit coupling, which hardly changes the ground state's gap. Unless it is said below, a deep level stays put while those edges move, so its depth changes by that edge's shift.", "The defect's levels aren't settled, since at a charge of +1 the whole cell rearranged. Started from the same rearrangement, the perfect supercell gains nothing that matters in PBEsol, so the rearrangement is the defect's own, and reaches too far for this cell.", "The study goes on without counting those runs of the defect, so none of the numbers below is settled. That leaves no calculated state at a charge of +1, though one there may be stable. It may lie far lower, so any formation energy below may be far too high, and any charge beyond those that were calculated is a guess. As the Fermi level rises through the gap, the defect's charge goes from 0 to −1. (0/−1) lies 3.93 eV above the valence-band top and 4.17 eV below the conduction-band bottom: its hole traps itself on a pair of F that were 2.59 Å apart. That comes from the closed shell's own orbital, counted from the band edge, which avoids the self-interaction that spreads such a carrier. This level moves with that edge, so HSE06's shift is no part of its depth. A missing state could only deepen the acceptor level.", "At a charge of −1, it has 6 F at 1.83 Å, where Sn had 6 F at 1.97 Å. At a charge of 0 the defect has the trapped hole. It is shared by two F, which close from 2.59 to 2.01 Å and hold 52% and 46% of its orbital.", "Formation energy, not settled: 0.46 eV with the Fermi level in mid-gap (0.58 eV at the valence-band top and −3.59 eV at the conduction-band bottom), under the conditions of growth that favour the defect most, with chemical potentials, counted from the elements at 0 K, of −12.21 eV for Al and −9.45 eV for Sn, in equilibrium with F₂ gas at 1000 K and 1 bar, solid CaF₂ from the Materials Project and solid AlF₃ from the Materials Project. Where the energy is below zero, the defect would form until it had moved the Fermi level.", "At a charge of 0 the defect can capture an electron from the conduction-band bottom, which frees 4.17 eV. Its luminescence isn't settled, since its levels aren't, so these numbers are only for information. The atoms then move, by 3.4 amu^½ Å in mass-weighted distance, and give 2.59 eV to phonons, so the emission peaks at 1.58 eV. Of that relaxation, 0.70 eV is the correction for the cell's size, mostly for the ions' polarisation beyond it. The motion and its forces are only those within the cell. By the forces that set off that motion, the phonons' mean energy is 58 meV, and so the Huang–Rhys factor is 45. That makes the band 0.91 eV wide at half its height in the cold, and 1.01 eV at 300 K. The two states' parabolas cross 0.24 eV up, which is the classical barrier to capture without light. Any error in HSE06's gap passes into these energies.", "These further numbers aren't settled. A state at a charge of +1 isn't counted, since the whole cell rearranged. If it is counted, then by r²SCAN's own states, at +1, 0 and −1, without the trapped one, (+1/0) lies 1.06 eV above the valence-band top.", "Another form of this crystal is 2 meV per atom lower, so this one may be unstable to a distortion that this supercell can't hold."]}, "run_times": {"this_property": ["Our DFT code, HSE06 single point (8 atoms, 4×4×4 k-mesh): 12 s on 16 vCPUs (AMD EPYC).", "Our DFT code, r²SCAN single point with band energies (8 atoms, 5×5×5 k-mesh, bands at 4 k-points): 5 s on 4 vCPUs (AMD EPYC).", "Our DFT code, r²SCAN DFPT Γ-point phonons, permittivity and Born charges with their ground state (8 atoms, 4×4×4 k-mesh, further k-points of its own for the field's response): 27 s on 4 vCPUs (AMD EPYC).", "pydefect, finite-size charge corrections, 19 runs: 2 to 3 s each on 4 vCPUs (AMD EPYC), summing to 46 s.", "Its runs, timed or not, include those on the perfect crystal, and any on an element, but not those behind its hull of competing phases."]}}